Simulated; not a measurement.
{"formula": "Sr6TiO8", "space_group": "Fm-3m", "property": "large polarons", "method": {"name": "r²SCAN, by Fröhlich's model and Feynman's solution of it, from the band masses, the Born charges and the vibrations at Γ", "program": "dft", "known_error": "In our tests on six simple semiconductors and halides, the electrons' coupling lay within 20% of the value that follows from measurements in five (listed by Devreese, arXiv:cond-mat/0004497) and was half of it in CuCl (whose measured phonon we took from memory), and holes, edges of d or f bands and compounds of Pb, Bi or Po weren't tested."}, "notes": ["Masses are in electron masses, at the polar phonons' energy from each band edge, and α is the Fröhlich coupling. The model leaves out short-range forces, which can trap a carrier whatever its α.", "The remaining notes are on the crystal's structure and ground state.", "In a wide-gap oxide of Ti, V, Nb, Ta, Mo or W, the gap in r²SCAN is typically 0 to 15% below the measured edge of absorption, by our tests."], "values": {"electron_frohlich_coupling": 3.39, "electron_polaron_binding_meV": 211, "electron_polaron_mass_m_e": 2.9, "hole_frohlich_coupling": 5.1, "hole_polaron_binding_meV": 327, "hole_polaron_mass_m_e": null, "mean_longitudinal_polar_phonon_meV": 59}, "structure": {"cell": {"a": 10.024}, "sites": [["Sr", "24d", 0, 0.25, 0.25], ["Ti", "4a", 0, 0, 0], ["O", "8c", 0.25, 0.25, 0.25], ["O", "24e", 0.203, 0, 0]], "relaxed_in": "r²SCAN", "starting_structure": "a guess, made by putting other elements into a structure that a learned potential had relaxed, and scaling its cell"}, "ground_state": {"method": "r²SCAN", "program": "dft", "energy_above_hull_meV_per_atom": 74, "magnetic_order": "none"}, "notes_on_the_results": {"notes": ["ε∞ is 3.58 and ε₀ is 20.7, and 1/ε∞ − 1/ε₀, as a mean over directions, is 0.231. The longitudinal polar modes that screen most lie between 50 and 67 meV.", "Electrons, at Γ: the conductivity mass is 1.4, and α uses ⟨√m⟩² = 0.92. Summed over the polar modes, α is 3.39, and with a mean phonon of 59 meV the length √(ħ/2mω) is 8.4 Å. The polaron is bound by 211 meV, and its mass is 2.9.", "Holes, at X: the conductivity mass is 1.5, and α uses ⟨√m⟩² = 2.1, over 2 bands. Summed over the polar modes, α is 5.10, and with a mean phonon of 59 meV the length √(ħ/2mω) is 5.6 Å. The polaron is bound by 327 meV, and its mass is 22. With the band's anisotropy, the coupling adds to the polaron's mass, to first order, as α = 9.76 would in a round band. The bands' mixing, which is left out, would make the polaron heavier. By direction and band, the masses run from about 0.90 to 60 or more, so one mass stands for them only roughly. The polaron's mass counts as no value, since at so strong a coupling it rises steeply with any error in α, and the carrier may trap itself. Another valley at Γ, 0.06 eV further from the gap, is left out.", "Each band within 0.12 eV of an edge is calculated out to 0.4 Å⁻¹ from it, and interpolated smoothly between the calculated directions. The conductivity mass is from the carriers' mean squared speed in those bands, by Boltzmann's weights. Their kT is set to two fifths of the phonons' energy, so that a parabolic band's current would be carried at that energy.", "For the coupling and the range of masses, a band is taken as a parabola in each direction, which understates α and the polaron's mass where it flattens further out. Where it doesn't reach the phonons' energy, the parabola is fitted where it comes nearest to that, and is rough. In the coupling, a split-off band counts by its Boltzmann factor at 300 K, or is left out if it's over 0.04 eV away and flat in some direction. A polaron's mass is the conductivity mass times the factor that Feynman's whole solution gives for the ellipsoid that best fits its band."]}, "run_times": {"this_property": ["r²SCAN DFPT Γ-point phonons, permittivity and Born charges with their ground state (15 atoms, 4×4×4 k-mesh, further k-points of its own for the field's response): 46 s on 16 vCPUs (AMD EPYC).", "r²SCAN single point with band energies, 4 runs (15 atoms, 4×4×4 k-mesh): from 8 s (bands at 2 k-points) to 21 s (bands at 56 k-points) on 4 vCPUs (AMD EPYC), summing to 57 s.", "Together these used 16 vCPU-minutes."]}}